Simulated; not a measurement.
{"formula": "BaSe", "space_group": "Fm-3m", "property": "the electronic and static permittivities, Born charges and optical vibrations at Γ", "method": {"name": "the dielectric response, starting from the crystal as relaxed in r²SCAN+D3", "program": "our DFT code", "run_in": "r²SCAN+D3", "as_run": ["Our DFT code calculated the response to a field and the vibrations at Γ by perturbation theory in r²SCAN+D3, for the relaxed crystal."], "by_quantity": ["birefringence: r²SCAN+D3, of the electrons alone, at long wavelengths; in size", "refractive index: r²SCAN+D3, of the electrons alone, at long wavelengths"], "in_general": "Perturbation theory gives the electronic permittivity and, except in most magnets, the Born charges. Where it can't take the ground state's functional, another stands in. Harmonic vibrations give the ions' part. Against measurements, r²SCAN's electronic permittivity was typically 5% off (HSE06's 2%), at worst 31% high or 66% low, and the top frequency 3%. Across 120 crystals, r²SCAN's static permittivity was typically 4% off below 20, and 21% above. Our DFT code gives the electrons' response and force constants. A repeat uses VASP. Our own scripts take slopes where runs give only forces or Berry phases, impose symmetry and sum rules, find the modes, and apply Gonze and Lee's formulas."}, "notes": ["Our DFT code calculated the response to a field and the vibrations at Γ by perturbation theory in r²SCAN+D3, for the relaxed crystal."], "structure": {"cell": {"a": 6.611}, "sites": [["Ba", "4a", 0, 0, 0], ["Se", "4b", 0.5, 0.5, 0.5]], "relaxed_in": "r²SCAN+D3", "starting_structure": "a measured one from the Crystallography Open Database"}, "values": {"electronic_permittivity": 4.79, "static_permittivity": 12.0, "refractive_index": 2.188, "birefringence": 0, "lowest_optical_vibration_at_Γ_in_cm⁻¹": 110, "highest_vibration_at_Γ_without_the_longitudinal_shift_in_cm⁻¹": 110, "highest_vibration_at_Γ_with_the_longitudinal_shift_in_cm⁻¹": 175}, "notes_on_the_results": {"notes": ["Electronic permittivity ε∞, with the ions held: 4.79. Well below the gap and above the vibrations, the mean gives a refractive index of 2.188.", "Born charges in e, as means over directions: Ba +2.54, Se −2.54.", "Static permittivity, with the ions free and the cell held: 12.0. The ions' part comes from the vibration at 110 cm⁻¹, whose kinetic energy is 63% Se and 37% Ba.", "Optical vibrations at Γ, without the longitudinal shift, in cm⁻¹: 110* (×3). Those marked * are infrared-active. With the field that a long polar wave brings, the highest frequency in any direction is 175 cm⁻¹."]}, "run_times": {"this_calculation": ["Our DFT code, r²SCAN+D3 DFPT Γ-point phonons, permittivity and Born charges with their ground state (2 atoms, 6×6×6 k-mesh, 6×6×6 k-mesh for the field's response in a reduced basis): 25 s on 4 vCPUs (Intel Xeon)."]}}